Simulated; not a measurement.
{"formula": "La8MgAl2", "space_group": "Immm", "property": "optical response and colour of a metal", "method": {"name": "r²SCAN", "program": "dft", "known_error": "In our tests on 21 metals, its reflectance near 633 nm missed the measured one by 4 percentage points in the median, but by 19 to 28 in copper, TiN and AuAl₂, and in an earlier test by 38 in VN."}, "notes": ["The spectrum is that of independent particles, without local fields or spin–orbit coupling. The free electrons' damping isn't calculated, but taken as 0.1 eV. The transitions between bands are smeared by 0.1 eV, and their lifetimes, which would smooth peaks and dips, are left out.", "A reflectance is a flat surface's at normal incidence, and the colour is that of its mirror reflection in daylight. They and ε are means over polarisations. The film is free-standing and has that mean ε, and the sunlight is AM1.5G. The sphere is far smaller than the wavelength, and a value for a range is a mean over photon energy.", "r²SCAN misplaces the f levels of La, so the transitions from or to them are unreliable.", "The lowest plasmon is taken as the first energy at which ε₁ rises through zero with an ε₂ under 2, or under 5 if that zero is sharp. The strongest peak of energy loss can lie far higher. Over 8 eV ε₁ often grazes zero, so the plasmon can be many eV wide, and another zero could have counted. Its energy hasn't been tested against measurement."], "structure": {"cell": {"a": 5.164, "b": 8.971, "c": 15.316}, "sites": [["La", "4g", 0, 0.3358, 0], ["La", "4i", 0, 0, 0.155], ["La", "8l", 0, 0.2176, 0.3449], ["Mg", "2b", 0, 0.5, 0.5], ["Al", "4j", 0.5, 0, 0.3018]], "relaxed_in": "r²SCAN", "starting_structure": "a calculated one from the Alexandria database"}, "values": {"unscreened_plasma_energy_of_free_electrons_eV": 2.4, "least_unscreened_plasma_energy_over_polarisations_eV": 2.32, "polarisation_of_plasmon_and_onset": "none, as they are those of the mean ε", "lowest_plasmon_eV": 10.91, "interband_onset_eV": null, "reflectance_percent": {"450 nm": 65, "550 nm": 68, "633 nm": 68, "650 nm": 67}, "permittivity_at_633_nm": {"ε1": -12, "ε2": 25}, "interband_ε2": {"0.5 eV": 90, "0.75 eV": 63, "1 eV": 52, "1.25 eV": 40, "1.5 eV": 35, "2 eV": 24, "3 eV": 9.2, "5 eV": 4.3}, "plasmonic_quality_−ε1/ε2_at_633_nm": 0.49, "colour_CIELAB": {"L*": 86, "a*": -1, "b*": 2, "C*": 2}, "sunlight_absorbed_by_an_opaque_piece_percent": 33, "daylight_through_a_10_nm_film_percent": 21, "width_of_hyperbolic_range_eV": 0.0, "absorption_of_a_small_sphere_in_water_um2_per_um3": {"400 to 700 nm": 16, "700 to 1350 nm": 3.7}, "mean_interband_ε2_from_800_to_2500_nm": 54}, "ground_state": {"method": "r²SCAN", "program": "dft", "energy_above_hull_meV_per_atom": 66, "magnetic_order": "none"}, "notes_on_the_results": {"notes": ["The free electrons' plasma energy is 2.40 eV (2.3 along a, 2.4 along b and 2.5 along c). The mean ε₁ first rises through zero at 0.48 eV, but with an ε₂ of 97 that is too damped to count as a plasmon. The lowest zero that is sharp, or has little loss, is the plasmon at 10.91 eV.", "The mean ε₂ of the transitions between bands is already over 1 at 0.3 eV, the lowest energy that is looked at, so no onset is given. A clear window, in which it stays under 1 just above the plasmon, is looked for only where the plasmon lies under 5 eV.", "At 633 nm, depending on the polarisation, it reflects 65% along a, 70% along b and 67% along c, a contrast of 5 points.", "The absorption of a small sphere of it in water has no strong, clear peak between 0.5 and 5 eV, but rises to 124 μm² per μm³ by 5 eV. The sphere's plasmon needs ε₁ near −3.5 and a small ε₂.", "From 0.38 eV to 0.63 eV, ε₁ is negative for one polarisation and positive for another. But to count as hyperbolic it has to be larger in size than ε₂ in both, and no such range is 0.05 eV wide. Within that stretch it comes nearest at 0.54 eV, where ε is 8.7 + 83i along a, −3.7 + 91i along b and −9.8 + 98i along c."]}, "run_times": {"this_property": ["r²SCAN single point with independent-particle optics (11 atoms, 192 k-points, 96-point k-mesh for the optics, 245 bands, k·p interpolation between the k-points): 3.4 min on 4 vCPUs (AMD EPYC)."]}}